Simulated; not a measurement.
{"film": "WSi2", "face": "tetragonal WSi₂(112)", "precursor": "WOCl4", "co_reactants": ["SiH4"], "about": "A calculated cycle of thermal atomic layer deposition (ALD), in growth on one face of the film itself, so it says nothing of nucleation on another material. Its values are calculated, and use a measurement only where they say so. The precursor and the process may never have been tried, and volatility wasn't calculated. * marks an adsorbed species, (g) a gas and (s) a solid. Formulas show which atoms are joined, and no multiple bonds.", "caveat": "In rev-vdW-DF2's tests of this slab with Cl, CO and an adatom, a finer k-mesh than the energies' moved an energy of adsorption by up to 0.005 eV (0.3%), a wider cell (where the site was the same) by 0.04 eV (2.4%), and more held layers by 0.09 eV (5.5%), where the percentages are of those energies' mean size. Its outer atoms shift off their symmetric places, in patterns that lie within 0.02 eV a cell of one another. The film is taken to be this form of the crystal, though it may grow in another, or be amorphous.", "series": ["Thermal ALD on tetragonal WSi₂(112) with SiH4, in which the metal's precursor changes", "Thermal ALD on tetragonal WSi₂(112) from WOCl4, in which the co-reactant changes", "Thermal ALD from WOCl4 and SiH4, in which the film or its face changes"], "conditions": "WOCl4 at 10 Pa for 2 s, then SiH4 at 100 Pa for 10 s, each followed by 5 s in vacuum.", "method": {"slab": "The slab was cut from the crystal at rev-vdW-DF2's lattice (a = 3.226, c = 7.858 Å), and is 8.4 Å thick, with its lowest 57% of atoms held and Si outermost. In rev-vdW-DF2 it had the lowest surface energy of 19 endings of 9 low-index faces that aren't polar, each in its smallest cell, at chemical potentials midway between those of the film's equilibria with its two neighbouring solids.", "dft": "Plane-wave PAW DFT in our DFT code. Each adsorbed fragment and each step was calculated alone on a slab about 11 to 14 Å wide. Learned potentials proposed poses and paths, and rev-vdW-DF2 gave the structures and the adsorbates' harmonic vibrations. r²SCAN+rVV10, optB88-vdW and RPBE are single points on those. optB88-vdW is close kin to rev-vdW-DF2, so their agreement shows little. RPBE has no dispersion, and can leave a molecule unbound on those structures, which acts as a false barrier to its landing, so its kinetics means little for bulky precursors.", "network": "The steps were listed by rule: the loss of each ligand, the scissions of small fragments, chosen transfers of H and of ligands, and the ways to volatile products. A step outside that list may be faster. A metal complex or silane that any of our cycles doses is taken only in the pose in which it lands, even where a step makes it on the face. Some have a form that is lower by 0.2 to about 2 eV, so such a step can be far too slow.", "rates": "Harmonic transition-state theory, on the adsorbates' own modes less a saddle's lowest, with those under 50 cm⁻¹ raised to that, and ideal gases with their full entropy. There's no tunnelling, and equivalent paths count once. Diffusion and a molecule's landing in its adsorbed state are assumed to have no barrier. An atom joins or leaves a solid, with no barrier, as a bare adatom. On a flat face a lone one usually lies well above the solid, so the last ligand may leave more easily at a real step or island. A metal atom can also do so with one of the face's O, as at a kink, and in a further run with one halogen. Either can give etching, which may or may not be real. Where DFT's layers of a compound film's own elements, or of Al or Zn, gather into islands, atoms also pass straight between those and the solids, which can speed etching as well as growth, though a step's values are a lone adatom's. Other atoms first have to leave theirs.", "simulation": "Our own mean-field rate equations, with 15 sites a nm² and nothing fitted to measurements, ran from the clean face for up to 100 cycles. Residues can go on building up for thousands, so even a growth that isn't marked as still changing may later fall, or stop. By-products never return, one with a metal, Si or B but no C or H leaves no faster than its vapour pressure in that functional allows (where it isn't also a reactant, and the calculated solids and 100 Pa of O2 can make it up; RPBE's is often many powers of ten above the others', and can give false etching), and the face keeps its structure. In a cycle, residues stay on top and block the face, and a solid that their chemical potentials favour is only noted. The precursor was also run by itself, on the steps that all its cycles on this face share, and once more with its metal's carbides, nitrides, oxides and phosphides free to grow and one atomic layer of the film within reach. Any carbon of its own can also become graphite, with no barrier, in a third such run, and in no other. In those three its own O, and its N except on a nitride, are crowded as its other fragments are. No other solid has a surface of its own, so the model can miss the growth of an oxide that ends a real window. The cycles ended sooner only where they repeated exactly, or were very slow to integrate. Any others are marked as still changing if their deposit varied by over 5% plus 0.005 atoms a nm² in the last 30, unless they swing. A swing's mean can depend on the time steps. The metal and each calculated compound of the film's two elements can grow, with no barrier to nucleation or to mixing, though a bare metal atom reaches a compound only through its pure solid, and one atomic layer of the earlier film can react in each cycle, or in the whole of a reactant's run by itself. Many windows rest on that depth. Si or B that nothing takes up stays adsorbed, so its dose limits itself by assumption. Bare foreign adatoms that are under 1e-20 a site name no solid, unless the face also holds islands of them, or bare carbon chains.", "crowding": "A fragment's binding weakens as in DFT's layers of it, or of one with the same two or more atoms other than H, and steeply beyond the densest, which a small cell can make too sharp for a large ligand. Any other, and NH3, is raised by the layer's spreading pressure times its van der Waals footprint, and if it's volatile by at most its binding. Any attraction in DFT's layers is left out, unless single atoms gather into islands. A gas with a calculated vapour pressure counts as volatile above 1e-4 Pa, a sharp switch that can itself start or stop the growth. Only this cycle's own layers lend their curves, so another cycle on this face may crowd the same fragment differently. A molecule that may lie on top of the layer takes almost no room, so one that evaporates slowly can pile up past a layer. A metal complex's saddle is raised as its reactants are, and any other by the mean of its two sides. There are no hydrogen bonds between unlike species, so NH3 and H2O are hindered too much. In 5678 of our rev-vdW-DF2 calculations of a fragment or a saddle in a layer of another, made after this rule was chosen, the mean rise was 0.52 eV, and 0.80 eV by this rule, whose mean error was 0.50 eV (77% of the rises' mean size). 40% of those layers were of O, CO, Cl or F, and 75% on pure metals. A full layer can jam, since a step's products need their whole size in it, which can give a false lack of growth. Growth can be very sensitive to those sizes: making one residue 7% smaller cut one cycle's a hundredfold, and giving fragments that differ only in H their own sizes, in place of one, moved some onsets by over 200 K, in several functionals alike. The model also assumes that H crowds only H, that bare metal atoms crowd only each other, that a co-reactant's own O, N, halogen, Si, B, Al or Zn species crowd only each other (but for O beside a halide or oxide precursor), and that all the rest crowd each other. In DFT's layers those groups do crowd each other. The assumption stands in for a real layer's defects and for reactions on top of it, so the groups' amounts can add up to more than a real face holds. One further run has a single group."}, "checks_against_measurements": ["This model missed our pass mark against published processes (70% of each outcome right, and temperatures within 50 K, better than guessing their median and 75% in order). So did an earlier version, whose cases guided its changes. It ran at its own doses, on flat faces, and is fitted to no case, but wasn't built blind to any. Growth counted, self-limited or not, at any temperature that the paper tried, unless one foreign solid stayed favoured. The figures are rev-vdW-DF2's. Its new cases are too few for a pass. Of 6 processes that grew the metal, it grew it in 3, but all of those are just old cases with one more dose. In 6 that grew an oxide or a nitride, it grew no metal, but nothing else either. For 7 precursors, its temperatures of decomposition were a mean 219 K from the published ones (42% of the absolute temperature; +162 K with its sign), or 120 K (23%; +40 K) if their carbon can become graphite, against 85 K for guessing their median. Many of the published ones are only upper bounds, and one is disputed. On the old cases, which are no test of the changes, it grew the metal in 19 of the 24 that did (RPBE in 4, and rev-vdW-DF2 in 2 if every adsorbate crowds every other), and wrongly in 3 of the 11 that didn't. It was off by 78 K (16%; +58 K) in 18 lowest reported temperatures of growth, against 47 K for guessing, and by 267 K (50%; +255 K) in 8 of decomposition, or 126 K (24%; +37 K) with graphite, against 86 K. Temperatures outside 50 to 650 °C count as those ends, and without graphite 9 of the 15 precursors didn't decompose below 650 °C. Most of the processes that grew the metal burn the ligands of Ru, Rh or Ir, and none confirms the model's growth from a chloride, or of a silicide or an aluminide.", "Against the tabulated enthalpies of 26 whole reactions of 12 precursors (halides, carbonyls and RuO₄), for each molecule of precursor, the mean absolute error was 1.57 eV (47% of the mean size) in rev-vdW-DF2, 1.59 (47%) in r²SCAN+rVV10, 1.94 (57%) in optB88-vdW and 1.76 (52%) in RPBE. Every one was too far uphill in every method, so the methods' spread doesn't show this error. VASP repeated three of them in all but RPBE, and was a further 0.05 to 0.36 eV uphill (2% to 13% of the error). In rev-vdW-DF2, 93 differences between them of over 0.3 eV (5.1 on average) were 15% off, and 95% had the right sign. So rev-vdW-DF2 missed our pass mark (0.5 eV and 15%). For 3 that burn two precursors' ligands, the mean absolute error was 5.53 eV (8.9% of the mean size) in rev-vdW-DF2, 4.46 (7.1%) in r²SCAN+rVV10, 5.67 (9.1%) in optB88-vdW and 4.88 (7.8%) in RPBE. So rev-vdW-DF2 missed our pass mark (the same).", "Against 15 barriers of small molecules on Ru, Rh, Ir and NiAl, derived from measurements (three are those of functionals that match molecular beams, one of them RPBE), the mean absolute error was 0.41 eV (46% of the mean size) in rev-vdW-DF2, 0.50 (55%) in r²SCAN+rVV10, 0.35 (39%) in optB88-vdW and 0.16 (18%) in RPBE. On average rev-vdW-DF2 put the 7 from the gas 0.56 eV (77%) too low, the 5 splittings on the surface 0.29 eV (31%) too low and the 3 recombinations 0.28 eV (22%) too high. In rev-vdW-DF2, 29 differences between them of over 0.2 eV (0.87 on average) were 58% off, and 86% had the right sign. So rev-vdW-DF2 missed our pass mark (0.2 eV and 25%, with differences under 50% off and 85% right in sign). RPBE met it. Trends between faces are barely tested. No measured case had a halogen, a precursor or a large ligand, or was on Mo or a silicide.", "Against 9 binding energies of H, O and small molecules on Ru, Rh and Ir, derived from measurements, the mean absolute error was 0.33 eV (29% of the mean size) in rev-vdW-DF2, 0.49 (43%) in r²SCAN+rVV10, 0.33 (29%) in optB88-vdW and 0.29 (25%) in RPBE. In rev-vdW-DF2, all of them were too strong. RPBE's error is mostly that of NH₃ and two alkanes, which it binds too weakly or not at all. In rev-vdW-DF2, 7 differences between them of over 0.2 eV (0.61 on average) were 25% off, and 100% had the right sign. So rev-vdW-DF2 missed our pass mark (0.2 eV and 25%, with differences under 50% off and 85% right in sign). Trends between faces are barely tested. No measured case had a halogen, a precursor or a large ligand, or was on Mo or a compound."], "this_network": {"fragments": 44, "steps": {"with a saddle": 60, "with no saddle on their lowest proposed path": 3, "with an estimated top": 3, "dropped, since a fragment of theirs falls apart by itself": 2}, "layers": 9}, "how_steps_are_given": "Each functional's list is the reaction energy and the barrier (electronic, in eV), and log10 of the rate constant per second at 200, 300 and 400 °C. All are for the bare face, and count from reactants that lie apart, so crowding changes them. A rate is the constant times each reactant's coverage, and a landing's is for one site at its dose's pressure. The bonds and the prefactor are rev-vdW-DF2's, and the prefactor goes with the electronic barrier at 300 °C. The lists of fastest steps rank only scissions, chosen transfers and desorption, and not additions or most other reverse steps, which may be faster.", "cycle": {"simulation": "rev-vdW-DF2's at 575 °C", "outcome": "self-limited growth, with solid SiO2 favoured", "its mean cycle's balance for each W atom, to two figures, without traces but with side reactions, which an endless supply of gas can make huge": "1.4 WOCl4(g) + 5.2 SiH4(g) → WSi2(s) + 0.41 WOCl3(g) + 2.2 SiCl2(g) + SiO(g) + 10 H2(g)", "route": "One closed route along that cycle's net flows, for one unit of WSi2. Others run beside it, so its net reaction needn't be the balance.", "net": {"reaction": "WOCl4(g) + 5 SiH4(g) → WSi2(s) + 2 SiCl2(g) + SiO(g) + 10 H2(g)", "electronic energy, and free energy at 200, 300 and 400 °C with each gas at 1 bar, in eV": {"rev-vdW-DF2": [0.89, -3.51, -4.34, -5.19], "r²SCAN+rVV10": [1.78, -2.62, -3.44, -4.29], "optB88-vdW": [1.51, -2.89, -3.72, -4.57], "RPBE": [1.49, -2.91, -3.74, -4.59]}, "agreement": "The functionals agree on the sign at 300 °C, where they differ by up to 0.90 eV, or 24% of its mean size.", "by_other_methods": {"about": "Enthalpy at 298 K, partly from measurement. The gases and the solid's free atoms are in each method, in Gaussians, with rev-vdW-DF2's vibrations. The atoms condense by their elements' measured enthalpies of sublimation (CRC Handbook, 2000), and a compound forms from its elements in rev-vdW-DF2. It has no spin–orbit coupling, whose lowering of a heavy atom would put deposition further downhill. No rate or simulation uses it. Against the tabulated enthalpies of 12 reductions of gaseous halides and oxides by H₂, the mean absolute error was 0.46 eV (20% of the mean size) in ωB97M-V, 0.55 (23%) in ωB97M(2) and 0.35 (15%) in CCSD(T). So ωB97M-V missed our pass mark (0.5 eV and 15%). On the 26 reactions by which the slabs' methods were checked, the mean absolute error was 0.72 eV (21% of the mean size) in ωB97M-V, 0.85 (25%) in ωB97M(2) and 0.32 (9.4%) in CCSD(T). On the 3 that burn ligands, the mean absolute error was 1.68 eV (2.7% of the mean size) in ωB97M-V, 1.68 (2.7%) in ωB97M(2) and 0.32 (2.1%) in CCSD(T) (on the 1 that gave a value). No scored case had Rh or Ir.", "enthalpy_at_25_°C_eV": {"CCSD(T)": 0.24, "ωB97M-V": -0.17, "ωB97M(2)": 0.82}}}, "doses": [{"dose": "WOCl4", "sum": "WOCl4(g) + 4 Si* → WSi2(s) + 2 SiCl2(g) + O*", "steps": [{"step": "WOCl4(g) → WOCl4*", "rev-vdW-DF2": [-2.32, 0.0, 3.6, 3.6, 3.6], "r²SCAN+rVV10": [-2.55, 0.0, 3.6, 3.6, 3.6], "optB88-vdW": [-2.41, 0.0, 3.6, 3.6, 3.6], "RPBE": [-0.83, 0.0, 3.6, 3.6, 3.6]}, {"step": "WOCl4* → WOCl3* + Cl*", "rev-vdW-DF2": [-1.2, 0.36, 8.6, 9.3, 9.8], "r²SCAN+rVV10": [-1.39, 9.7, 10.2, 10.5], "optB88-vdW": [-1.09, 0.34, 8.8, 9.4, 9.9], "RPBE": [0.36, 8.7, 9.3, 9.8], "bonds_at_the_saddle": "W–Cl 3.79 Å", "log10_prefactor": 12.5}, {"step": "WOCl3* → WOCl2* + Cl*", "rev-vdW-DF2": [-0.8, 0.05, 12.4, 12.5, 12.5], "r²SCAN+rVV10": [-1.02, 0.0, 13.0, 13.1, 13.1], "optB88-vdW": [-0.74, 0.1, 11.9, 12.0, 12.2], "RPBE": [-1.02, 0.05, 12.4, 12.5, 12.6], "bonds_at_the_saddle": "W–Cl 2.89 Å", "log10_prefactor": 13.0}, {"step": "WOCl2* → WOCl* + Cl*", "rev-vdW-DF2": [-1.01, 0.1, 11.6, 11.8, 12.0], "r²SCAN+rVV10": [-1.03, 0.1, 11.6, 11.8, 12.0], "optB88-vdW": [-1.03, 0.07, 12.0, 12.1, 12.2], "RPBE": [-1.34, 0.02, 12.5, 12.6, 12.6], "bonds_at_the_saddle": "W–Cl 3.07 Å", "log10_prefactor": 12.7}, {"step": "WOCl* → WO* + Cl*", "rev-vdW-DF2": [0.09, 0.54, 6.5, 7.5, 8.2], "r²SCAN+rVV10": [0.19, 0.59, 6.0, 7.1, 7.9], "optB88-vdW": [0.1, 0.56, 6.4, 7.4, 8.1], "RPBE": [-0.16, 0.54, 6.6, 7.6, 8.3], "bonds_at_the_saddle": "W–Cl 3.04 Å", "log10_prefactor": 12.3}, {"step": "WO* → W(s) + O*, as at a kink, with no saddle by assumption", "reaction_energy_eV": {"rev-vdW-DF2": -0.54, "r²SCAN+rVV10": -0.7, "optB88-vdW": -0.56, "RPBE": -0.1}}, {"step": "Cl* + Si* → SiCl*", "times": "2", "rev-vdW-DF2": [0.58, 0.9, 2.6, 4.3, 5.5], "r²SCAN+rVV10": [0.56, 0.95, 2.1, 3.9, 5.1], "optB88-vdW": [0.51, 0.86, 3.1, 4.7, 5.8], "RPBE": [0.59, 0.98, 1.8, 3.6, 4.9], "bonds_at_the_saddle": "Si–Cl 2.27 Å", "log10_prefactor": 12.2}, {"step": "SiCl* + Cl* → SiCl2*", "times": "2", "rev-vdW-DF2": [0.55, 6.5, 7.6, 8.3], "r²SCAN+rVV10": [0.29, 0.65, 5.5, 6.7, 7.5], "optB88-vdW": [0.25, 0.57, 6.3, 7.4, 8.1], "RPBE": [0.37, 0.7, 5.0, 6.3, 7.2], "bonds_at_the_saddle": "Cl–Si 2.30 Å", "log10_prefactor": 12.4}, {"step": "SiCl2* → SiCl2(g)", "times": "2", "rev-vdW-DF2": [2.21, 2.21, -5.4, -1.5, 1.2], "r²SCAN+rVV10": [2.61, 2.61, -9.7, -5.1, -1.8], "optB88-vdW": [2.17, 2.17, -5.0, -1.2, 1.4], "RPBE": [1.48, 1.48, 2.4, 4.9, 6.7], "log10_prefactor": 17.9}, {"step": "1/2 W(s) + Si* → 1/2 WSi2(s)", "times": "2", "reaction_energy_eV": {"rev-vdW-DF2": -0.52, "r²SCAN+rVV10": -0.62, "optB88-vdW": -0.48, "RPBE": -0.51}}]}, {"dose": "SiH4", "sum": "5 SiH4(g) + O* → SiO(g) + 10 H2(g) + 4 Si*", "steps": [{"step": "SiH4(g) → SiH4*", "times": "5", "rev-vdW-DF2": [-0.23, 0.0, 5.2, 5.1, 5.1], "r²SCAN+rVV10": [-0.23, 0.0, 5.2, 5.1, 5.1], "optB88-vdW": [-0.28, 0.0, 5.2, 5.1, 5.1], "RPBE": [0.1, 0.1, 3.1, 3.6, 3.9]}, {"step": "SiH4* → SiH3* + H*", "times": "5", "rev-vdW-DF2": [-1.17, 0.45, 6.5, 7.3, 7.8], "r²SCAN+rVV10": [-1.36, 0.38, 7.4, 8.0, 8.4], "optB88-vdW": [-1.15, 0.55, 5.5, 6.4, 7.1], "RPBE": [-1.18, 0.59, 5.0, 6.1, 6.8], "bonds_at_the_saddle": "Si–H 1.80 Å", "log10_prefactor": 11.3}, {"step": "SiH3* → SiH2* + H*", "times": "5", "note": "Its lowest proposed path had no saddle. Any further barrier is the height of a pose on that path over the lowest one.", "rev-vdW-DF2": [-0.42, 9.0, 9.4, 9.7], "r²SCAN+rVV10": [-0.56, 0.19, 9.8, 10.0, 10.2], "optB88-vdW": [-0.34, 0.38, 7.6, 8.3, 8.7], "RPBE": [0.48, 6.6, 7.5, 8.0], "log10_prefactor": 11.7}, {"step": "SiH2* → SiH* + H*", "times": "5", "rev-vdW-DF2": [-0.21, 0.56, 7.1, 8.1, 8.8], "r²SCAN+rVV10": [-0.27, 0.63, 6.3, 7.4, 8.2], "optB88-vdW": [-0.2, 0.6, 6.6, 7.7, 8.4], "RPBE": [-0.22, 0.63, 6.4, 7.5, 8.2], "bonds_at_the_saddle": "Si–H 2.01 Å", "log10_prefactor": 13.0}, {"step": "SiH* → Si* + H*", "times": "5", "rev-vdW-DF2": [-0.42, 0.31, 10.1, 10.7, 11.0], "r²SCAN+rVV10": [-0.38, 0.47, 8.4, 9.3, 9.8], "optB88-vdW": [-0.35, 0.35, 9.7, 10.3, 10.7], "RPBE": [-0.48, 0.28, 10.4, 10.9, 11.2], "bonds_at_the_saddle": "Si–H 2.09 Å", "log10_prefactor": 13.4}, {"step": "Si* + O* → SiO*", "rev-vdW-DF2": [-0.03, 0.36, 9.0, 9.6, 10.1], "r²SCAN+rVV10": [0.07, 0.41, 8.4, 9.2, 9.7], "optB88-vdW": [-0.04, 0.38, 8.8, 9.5, 10.0], "RPBE": [-0.12, 0.35, 9.1, 9.7, 10.2], "bonds_at_the_saddle": "O–Si 2.49 Å", "log10_prefactor": 12.8}, {"step": "SiO* → SiO(g)", "rev-vdW-DF2": [2.45, 2.45, -9.0, -4.6, -1.5], "r²SCAN+rVV10": [2.81, 2.81, -12.9, -7.8, -4.3], "optB88-vdW": [2.32, 2.32, -7.6, -3.5, -0.6], "RPBE": [1.97, 1.97, -3.9, -0.4, 2.0], "log10_prefactor": 16.9}, {"step": "2 H* → H2*", "times": "10", "rev-vdW-DF2": [1.08, 1.73, -4.5, -1.4, 0.8], "r²SCAN+rVV10": [1.31, 1.92, -6.5, -3.0, -0.6], "optB88-vdW": [1.08, 1.8, -5.2, -2.0, 0.3], "RPBE": [1.06, 1.8, -5.1, -1.9, 0.3], "bonds_at_the_saddle": "H–H 0.95 Å", "log10_prefactor": 13.8}, {"step": "H2* → H2(g)", "times": "10", "rev-vdW-DF2": [0.06, 0.06, 11.3, 11.2, 11.2], "r²SCAN+rVV10": [0.06, 0.06, 11.4, 11.3, 11.2], "optB88-vdW": [0.08, 0.08, 11.1, 11.1, 11.1], "RPBE": [-0.02, 0.0, 12.2, 12.0, 11.8], "log10_prefactor": 11.8}]}]}, "competing_reactions": {"fastest_steps_of_each_reactant_and_ligand": {"WOCl4*": [{"step": "WOCl4* → WOCl3* + Cl*", "values": "as above"}, {"step": "WOCl4* + Si* → WOCl3* + SiCl*", "rev-vdW-DF2": [-0.62, 0.46, 7.1, 8.0, 8.6], "r²SCAN+rVV10": [-0.84, 0.48, 7.0, 7.9, 8.5], "optB88-vdW": [-0.58, 0.56, 6.1, 7.1, 7.9], "RPBE": [-0.45, 0.6, 5.7, 6.8, 7.6], "bonds_at_the_saddle": "W–Cl 2.50 Å, Cl–Si 2.37 Å", "log10_prefactor": 12.1}, {"step": "WOCl4* → WCl2* + 2 Cl* + O*", "note": "No minimum was found for WCl4*, whose pieces stand for it.", "rev-vdW-DF2": [-2.58, 1.7, 3.6, 5.0], "r²SCAN+rVV10": [-3.05, 0.97, 2.5, 4.3, 5.6], "optB88-vdW": [-2.43, 1.13, 0.8, 2.9, 4.3], "RPBE": [-2.8, 1.24, -0.3, 1.9, 3.6], "bonds_at_the_saddle": "W–O 2.21 Å", "log10_prefactor": 12.8}, {"step": "WOCl4* → WOCl4(g)", "rev-vdW-DF2": [2.32, 2.32, -6.5, -2.4, 0.5], "r²SCAN+rVV10": [2.55, 2.55, -9.0, -4.4, -1.3], "optB88-vdW": [2.41, 2.41, -7.5, -3.2, -0.2], "RPBE": [0.83, 0.83, 9.4, 10.8, 11.7], "log10_prefactor": 18.0}], "SiH4*": [{"step": "SiH4* → SiH4(g)", "rev-vdW-DF2": [0.23, 0.23, 11.5, 11.7, 11.8], "r²SCAN+rVV10": [0.23, 0.23, 11.5, 11.7, 11.8], "optB88-vdW": [0.28, 0.28, 11.0, 11.3, 11.5], "RPBE": [-0.1, 0.0, 13.0, 13.1, 13.1], "log10_prefactor": 13.7}, {"step": "SiH4* → SiH3* + H*", "values": "as above"}, {"step": "SiH4* + Cl* → SiH3* + HCl*", "rev-vdW-DF2": [0.68, 1.49, -3.5, -0.9, 0.9], "r²SCAN+rVV10": [0.7, 1.55, -4.2, -1.5, 0.5], "optB88-vdW": [0.73, 1.59, -4.6, -1.8, 0.1], "RPBE": [0.65, 1.68, -5.6, -2.6, -0.5], "bonds_at_the_saddle": "Si–H 1.80 Å, H–Cl 1.72 Å", "log10_prefactor": 12.2}]}, "the_precursor_alone": {"about": "One dose and purge of the precursor on the clean face at 400 °C, in rev-vdW-DF2's simulation.", "gases_given_off_less_taken_up_per_nm2": {"WOCl4(g)": -18, "WOCl3(g)": 13, "SiCl2(g)": 6.7, "SiCl4(g)": 3.3, "WCl4(g)": 0.6, "WO2Cl2(g)": 0.48}, "left_on_each_nm2": {"O*": 4.2, "Cl*": 3.6}, "doubt": "For its gases to leave at 400 °C, the model's crowding has to weaken their binding: WCl4's by at least 2.9 eV. On a real face they may stay, or react in another way.", "one_of_its_routes": "WOCl4(g) → WOCl3(g) + Cl*", "steps": [{"step": "WOCl4(g) → WOCl4*", "values": "as above"}, {"step": "WOCl4* → WOCl3* + Cl*", "values": "as above"}, {"step": "WOCl3* → WOCl3(g)", "rev-vdW-DF2": [3.08, 3.08, -12.4, -6.8, -3.0], "r²SCAN+rVV10": [3.3, 3.3, -14.7, -8.8, -4.6], "optB88-vdW": [3.04, 3.04, -11.9, -6.5, -2.7], "RPBE": [1.39, 1.39, 5.7, 8.1, 9.7], "log10_prefactor": 20.3}]}, "by_thermodynamics": {"about": "Each reactant's most favourable overall reaction by itself or with the film, whatever its rate, among the calculated solids and this network's gases, by rev-vdW-DF2's free energy at 300 °C.", "WOCl4": {"reaction": "3/4 WSi2(s) + WOCl4(g) → 1/2 SiO2(s) + 7/4 W(s) + SiCl4(g)", "electronic energy, and free energy at 200, 300 and 400 °C with each gas at 1 bar, in eV": {"rev-vdW-DF2": [-2.84, -2.66, -2.63, -2.59], "r²SCAN+rVV10": [-3.29, -3.11, -3.08, -3.04], "optB88-vdW": [-3.0, -2.83, -2.79, -2.76], "RPBE": [-2.39, -2.21, -2.18, -2.15]}, "agreement": "The functionals agree on the sign at 300 °C, where they differ by up to 0.90 eV, or 34% of its mean size."}, "SiH4": {"reaction": "SiH4(g) → Si(s) + 2 H2(g)", "electronic energy, and free energy at 200, 300 and 400 °C with each gas at 1 bar, in eV": {"rev-vdW-DF2": [-0.24, -0.74, -0.84, -0.94], "r²SCAN+rVV10": [-0.18, -0.69, -0.78, -0.88], "optB88-vdW": [-0.2, -0.7, -0.8, -0.9], "RPBE": [0.0, -0.51, -0.6, -0.7]}, "agreement": "The functionals agree on the sign at 300 °C, where they differ by up to 0.24 eV, or 32% of its mean size."}}, "decomposition_in_the_gas": {"method": "Single points in Gaussian bases in our DFT code, on PBE0-D3(BJ) structures, for the single steps that a search with the learned potential OrbMol-v2 found likeliest. Saddles have transition-state theory's rates, and bonds that break without one a ceiling, from rejoining at every collision. The rates are for 10 Pa of the vapour in 100 Pa of N2, and are forward ones alone, so less is lost where the products rejoin. Surfaces, chains and routes of several steps aren't counted, and can be far faster. Against 5 measured rates of silanes' and aluminium alkyls' eliminations at high pressure, the rates were off by a mean factor of 18.1 in ωB97M-V, 19.8 in PBE0-D3(BJ) and 86.0 in r²SCAN-D4. As free-energy barriers, in ωB97M-V, 8 differences between them of over 0.2 eV (0.68 on average) were 29% off, and 100% had the right sign. So ωB97M-V missed our pass mark (tenfold, with differences under 50% off and 85% right in sign). No transition metal's rate was checked, nor the slowing at low pressure. These rates aren't in the simulation.", "WOCl4": {"fastest_at_400_°C": "WOCl4 → WOCl3 + Cl", "log10 of a ceiling on the calculated channels' forward rate per second at 200, 300 and 400 °C": {"ωB97M-V": [-11.9, -7.3, -4.2], "PBE0-D3(BJ)": [-13.7, -8.6, -5.3], "r²SCAN-D4": [-15.8, -10.2, -6.5], "ωB97M(2)": [-13.5, -8.5, -5.1], "CCSD(T)": [-12.6, -7.8, -4.6]}}, "SiH4": {"fastest_at_400_°C": "SiH4 → SiH2 + H2", "doubts": ["This molecule is one of the check's. At 837 °C and high pressure, ωB97M-V's rate for single molecules is 7.4 times too slow."], "log10 of the calculated channels' forward rate per second at 200, 300 and 400 °C": {"ωB97M-V": [-13.9, -9.4, -6.3], "PBE0-D3(BJ)": [-14.8, -10.2, -6.9], "r²SCAN-D4": [-15.2, -10.5, -7.2], "ωB97M(2)": [-14.9, -10.2, -7.0], "CCSD(T)": [-14.4, -9.8, -6.7]}}}}, "simulated_growth": {"about": "Simulated every 25 °C. Growth is the metal's atoms a nm² in the last cycle, and counts from 0.15. It's unlimited, as in chemical vapour deposition, if it's over 30 or if a dose of the precursor by itself still deposits over a quarter as much after 200 to 1,900 s of it, on the shared steps, which lack any traps or routes that this cycle's add. That deposit may then still be changing, by tenfold or more. What one reactant deposits otherwise is named at about that share, and etching is a net loss of the metal. Such rates assume an endless supply of gas. Self-limited growth needn't be saturated, since the cycle may clear the residues that stop a reactant by itself. A window is where growth is self-limited, the metal's share of the deposit is within 9 at.% of the film's, the precursor doesn't go on depositing with its residues, and no foreign solid is named. One is named only if it's favoured at the end of every dose (in unlimited growth, of the precursor's), among the elements and the incomplete set of compounds, nearly all binary, that were calculated. The face also has to hold over one atom a nm² of each of its foreign elements, even if only in whole ligands, so a solid may be favoured within a window too. Of several, the one that gains most for each of its atoms is named, though another may be more stable. Where the cycles swing, and no solid passes that test in all of them, one that passes it in over half of them is named. All four functionals put every checked deposition from a halide, a carbonyl or RuO4 too far uphill, by about half of its enthalpy's mean size, so a lack of growth, or etching, may be false even where they agree.", "doubt": "SiO or WOCl3 leaves as fast as its vapour pressure in the model allows at 550 to 625 °C in rev-vdW-DF2; 150 and 550 to 650 °C in optB88-vdW; 425 to 450 °C in RPBE. That rate is an upper bound, and the pressure can be several powers of ten off, so any etching, onset or end of growth there is unsure. Near or below the simulated amounts of O* and Si*, DFT's layers rebuild the face or react, so their saturation is unsure, and a real face may go on reacting.", "rev-vdW-DF2": {"outcomes": {"50 to 550 °C": "no growth of WSi2, with solid SiO2 favoured", "575 °C": "self-limited growth, with solid SiO2 favoured", "600 to 650 °C": "etching; a dose converts or removes nearly all of the main solid within reach, so the amounts may depend on that assumed depth"}, "°C": [100, 150, 200, 250, 300, 350, 400], "W in a cycle": [0, 0.027, 0, 0, 0, 0, 0], "Si in a cycle": [0, -0.056, 0, 0, 0, 0, 0], "W from the precursor alone": [0.0052, 0, 0, 0, "etches all within reach", "etches all within reach", "etches all within reach"], "still_changing_in_the_last_cycle": "250 and 525 °C", "where_the_film_loses_almost_only_Si,_which_can't_last": "125 °C", "earlier_cycles_that_did_grow_where_the_last_doesn't,_if_ten_or_more": {"175 °C": 22, "250 °C": 43, "275 °C": 18, "300 °C": 11}, "where_the_layer_swings_from_cycle_to_cycle_so_that_the_last_ones'_mean_is_given": "550 to 575 °C", "at_400_°C_where_the_cycles_give_no_growth": {"left_on_each_nm2": {"O*": 15, "Si*": 14, "SiO*": 0.38, "H*": 0.056}, "most_limiting_step": "The face is still slowly filling with O, of which the doses remove less than they bring."}}, "r²SCAN+rVV10": {"outcomes": {"50 to 650 °C": "no growth of WSi2, with solid SiO2 favoured"}, "°C": [100, 150, 200, 250, 300, 350, 400], "W in a cycle": [0, 0, 0, 0, 0, 0, 0], "Si in a cycle": [0, -0.0075, 0, 0.06, 0, 0, 0], "W from the precursor alone": [0, 0, 0, 0, 0, 0, -0.3], "still_changing_in_the_last_cycle": "150 and 300 °C", "earlier_cycles_that_did_grow_where_the_last_doesn't,_if_ten_or_more": {"325 °C": 22, "350 °C": 10}, "at_400_°C_where_the_cycles_give_no_growth": {"left_on_each_nm2": {"O*": 16, "Si*": 6.5, "SiO*": 3.6, "H*": 0.055}}}, "optB88-vdW": {"outcomes": {"50 to 150 °C": "no growth of WSi2, with solid SiO2 favoured", "175 °C": "no growth of WSi2, with solid WCl2 favoured", "200 to 550 °C": "no growth of WSi2, with solid SiO2 favoured", "575 to 600 °C": "self-limited growth, with solid SiO2 favoured", "625 to 650 °C": "etching; a dose converts or removes nearly all of the main solid within reach, so the amounts may depend on that assumed depth"}, "°C": [100, 150, 200, 250, 300, 350, 400], "W in a cycle": [0, 0.046, 0, 0.035, 0, 0, 0], "Si in a cycle": [0, -0.11, 0, 0.07, 0, 0, 0], "W from the precursor alone": [0, 0.013, 0, 0, 0, "etches all within reach", "etches all within reach"], "still_changing_in_the_last_cycle": "250 and 525 °C", "earlier_cycles_that_did_grow_where_the_last_doesn't,_if_ten_or_more": {"275 °C": 19, "300 °C": 14, "325 °C": 11}, "where_the_layer_swings_from_cycle_to_cycle_so_that_the_last_ones'_mean_is_given": "550 to 600 °C", "at_400_°C_where_the_cycles_give_no_growth": {"left_on_each_nm2": {"O*": 16, "Si*": 12, "SiO*": 1.1, "H*": 0.083}, "most_limiting_step": "None was confirmed. Making WOCl3* → WCl3* + O* ten times faster both ways raises the growth a few cycles later from 4.4e-07 to 1.8e-06, the most of 20 tried that pile up no residue, but that gain fades. Over the last 20 of 200 more cycles the mean growth is 3.5e-08 with that haste, and 1.4e-08 without. No other step was followed so long."}}, "RPBE": {"outcomes": {"50 to 400 °C": "no growth of WSi2, with solid SiO2 favoured", "425 °C": "self-limited growth, off the film's composition, with solid SiO2 favoured", "450 to 550 °C": "self-limited growth, off the film's composition", "575 to 600 °C": "self-limited growth, off the film's composition; a dose converts or removes nearly all of the main solid within reach, so the amounts may depend on that assumed depth", "625 to 650 °C": "self-limited growth; a dose converts or removes nearly all of the main solid within reach, so the amounts may depend on that assumed depth"}, "°C": [100, 150, 200, 250, 300, 350, 400], "W in a cycle": [0, 0, 0, 0, 0.024, 0.031, 0.051], "Si in a cycle": [0, 0, 0, -0.0081, -0.032, 0.048, 0.28], "W from the precursor alone": [0, 0, 0, 0, 0.019, 0, -0.0064], "still_changing_in_the_last_cycle": "325 to 400 °C", "earlier_cycles_that_did_grow_where_the_last_doesn't,_if_ten_or_more": {"350 °C": 17, "375 °C": 25, "400 °C": 29}, "at_400_°C_where_the_cycles_give_no_growth": {"left_on_each_nm2": {"O*": 11, "H*": 0.39, "Cl*": 0.34}, "most_limiting_step": "The face is still slowly filling with O, of which the doses remove less than they bring."}}, "rev-vdW-DF2, if every adsorbate crowds every other": {"50 to 275 °C": "no growth of WSi2, with solid SiO2 favoured", "300 °C": "etching, with solid SiO2 favoured", "325 to 425 °C": "etching", "450 to 650 °C": "etching; a dose converts or removes nearly all of the main solid within reach, so the amounts may depend on that assumed depth"}, "rev-vdW-DF2, if a metal atom can join or leave the film with one halogen, as at a kink": {"50 to 550 °C": "no growth of WSi2, with solid SiO2 favoured", "575 °C": "self-limited growth, with solid SiO2 favoured", "600 to 650 °C": "etching; a dose converts or removes nearly all of the main solid within reach, so the amounts may depend on that assumed depth"}}, "one_simulated_cycle": {"about": "The mean of the last 30 of the 100 cycles, which swing, of rev-vdW-DF2's simulation at 575 °C, on each nm². Only the largest amounts are given.", "doses": [{"dose": "WOCl4", "gases_given_off_less_taken_up": {"SiCl2(g)": 1.1, "WOCl4(g)": -0.67, "WOCl3(g)": 0.2, "SiO(g)": 0.15}, "left_after_its_purge": {"O*": 13, "Si*": 11, "SiO*": 1.1}, "change_in_solids": {"WSi2(s)": 0.47}}, {"dose": "SiH4", "gases_given_off_less_taken_up": {"H2(g)": 5.0, "SiH4(g)": -2.5, "SiO(g)": 0.32}, "left_after_its_purge": {"O*": 13, "Si*": 13, "SiO*": 0.62}, "change_in_solids": {}}]}, "simulated_window_up_to_400_°C": {"rev-vdW-DF2": "none", "r²SCAN+rVV10": "none", "optB88-vdW": "none", "RPBE": "none", "agreement": "No functional has one.", "rev-vdW-DF2, if every adsorbate crowds every other": "none", "rev-vdW-DF2, if a metal atom can join or leave the film with one halogen, as at a kink": "none"}}